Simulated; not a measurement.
{"formula": "Mn6AlSi", "space_group": "P4/mmm", "property": "optical response and colour of a metal", "method": {"name": "r²SCAN", "program": "dft", "known_error": "In our tests on 21 metals, its reflectance near 633 nm missed the measured one by 4 percentage points in the median, but by 19 to 28 in copper, TiN and AuAl₂, and in an earlier test by 38 in VN."}, "notes": ["The spectrum is that of independent particles, without local fields or spin–orbit coupling. The free electrons' damping isn't calculated, but taken as 0.1 eV. The transitions between bands are smeared by 0.1 eV, and their lifetimes, which would smooth peaks and dips, are left out.", "A reflectance is a flat surface's at normal incidence, and the colour is that of its mirror reflection in daylight. They and ε are means over polarisations. The film is free-standing and has that mean ε, and the sunlight is AM1.5G. The sphere is far smaller than the wavelength, and a value for a range is a mean over photon energy.", "These are the figures of the magnetic order that is given, and can change much with that order. The plasma energy and colour can be far off if the moments are false.", "The lowest plasmon is taken as the first energy at which ε₁ rises through zero with an ε₂ under 2, or under 5 if that zero is sharp. The strongest peak of energy loss can lie far higher. Over 8 eV ε₁ often grazes zero, so the plasmon can be many eV wide, and another zero could have counted. Its energy hasn't been tested against measurement.", "The remaining notes are on the crystal's structure and ground state.", "r²SCAN can give a metal moments that are too large, or that the real one lacks, and can choose the wrong order.", "r²SCAN's large moments on Mn made several metals' volumes over 5% too large in our tests."], "caution": "The crystal's structure or ground state is in some doubt; see the notes after the results.", "structure": {"cell": {"a": 3.766, "c": 7.148}, "sites": [["Mn", "1a", 0, 0, 0], ["Mn", "1d", 0.5, 0.5, 0.5], ["Mn", "4i", 0, 0.5, 0.2425], ["Al", "1b", 0, 0, 0.5], ["Si", "1c", 0.5, 0.5, 0]], "relaxed_in": "r²SCAN", "starting_structure": "a calculated one from the Open Quantum Materials Database"}, "values": {"unscreened_plasma_energy_of_free_electrons_eV": 3.27, "least_unscreened_plasma_energy_over_polarisations_eV": 3.19, "polarisation_of_plasmon_and_onset": "none, as they are those of the mean ε", "lowest_plasmon_eV": 18.93, "interband_onset_eV": null, "reflectance_percent": {"450 nm": 50, "550 nm": 53, "633 nm": 53, "650 nm": 53}, "permittivity_at_633_nm": {"ε1": 5.7, "ε2": 22}, "interband_ε2": {"0.5 eV": 49, "0.75 eV": 35, "1 eV": 24, "1.25 eV": 24, "1.5 eV": 22, "2 eV": 22, "3 eV": 17, "5 eV": 9.3}, "colour_CIELAB": {"L*": 77, "a*": 0, "b*": 2, "C*": 2}, "sunlight_absorbed_by_an_opaque_piece_percent": 46, "daylight_through_a_10_nm_film_percent": 21, "width_of_hyperbolic_range_eV": 0.0, "absorption_of_a_small_sphere_in_water_um2_per_um3": {"400 to 700 nm": 12, "700 to 1350 nm": 5.1}, "mean_interband_ε2_from_800_to_2500_nm": 29}, "ground_state": {"method": "r²SCAN", "program": "dft", "energy_above_hull_meV_per_atom": 1, "magnetic_order": "ferrimagnetic"}, "notes_on_the_results": {"notes": ["The free electrons' plasma energy is 3.27 eV (3.3 across c and 3.2 along c). The mean ε₁ first rises through zero at 0.95 eV, but with an ε₂ of 26 that is too damped to count as a plasmon. The lowest zero that is sharp, or has little loss, is the plasmon at 18.93 eV.", "The mean ε₂ of the transitions between bands is already over 1 at 0.3 eV, the lowest energy that is looked at, so no onset is given. A clear window, in which it stays under 1 just above the plasmon, is looked for only where the plasmon lies under 5 eV.", "At 633 nm, by axis, ε is 9.2 + 23i across c and −1.4 + 22i along c. Depending on the polarisation, it reflects 51% across c and 56% along c, a contrast of 5 points.", "The absorption of a small sphere of it in water has no strong, clear peak between 0.5 and 5 eV, but rises to 55 μm² per μm³ by 5 eV. The sphere's plasmon needs ε₁ near −3.5 and a small ε₂.", "From 4.02 eV to 4.33 eV, ε₁ is negative for one polarisation and positive for another, and that is the widest of several such stretches. But to count as hyperbolic it has to be larger in size than ε₂ in both, and no such range is 0.05 eV wide. Within that stretch it comes nearest at 4.20 eV, where ε is 0.81 + 12i across c and −2.1 + 9.4i along c.", "The remaining notes are on the crystal's structure and ground state.", "The crystal's relaxation moved far from the starting structure."]}, "run_times": {"this_property": ["r²SCAN single point with independent-particle optics (8 atoms, 968 k-points, 63 empty bands, spin-polarised): 30 min on 4 vCPUs (AMD EPYC)."]}}